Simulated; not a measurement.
{"formula": "Re4Si7", "space_group": "Cm", "property": "the paramagnet's gap, local moments and mass enhancement, from its d electrons' repulsion", "method": {"name": "DFT+DMFT, starting from the crystal as relaxed in r²SCAN", "program": "w2dynamics 1.1.5; Quantum ESPRESSO 7.5; TRIQS 4.0.2", "settings": {"double_counting": "fixed", "bands": "pbesol", "kelvin": 600, "anion_u": true}, "run_in": "PBEsol+DMFT at 600 K with a fixed double counting", "by_quantity": ["band gap: PBEsol+DMFT at 600 K with a fixed double counting, paramagnetic"], "in_general": "Dynamical mean-field theory solves open d shells' density–density repulsion by quantum Monte Carlo, without magnetic order, spin–orbit coupling or correlations between atoms. It starts from DFT, with a fixed U lowering anions' p levels. U is from linear response (±0.5 eV), and J 70% of the atom's. Gaps are mostly within 1 eV of measurement (Fe₂O₃'s is nearly doubled), γ within about threefold. Some Mott insulators stay metallic. This calculation starts from PBEsol's bands. In our tests its gaps on r²SCAN's and PBEsol's bands differed by up to about 0.8 eV, either way. On r²SCAN's its γ was lower in 9 of 10 metals, typically by 15%, and so further below measurement in 8. On r²SCAN's bands over a third of the high-spin oxides of Mn, Fe and Co didn't settle, and so got no values. On PBEsol's, the fluoride MnF₂'s gap is 2 to 4 eV too narrow. Quantum ESPRESSO gives the bands and U. TRIQS gives the orbitals and lattice sums, and w2dynamics the Monte Carlo, which TRIQS repeats. Our own scripts run the loop, fit the self-energy, and derive gaps, masses and γ.", "caveats": ["Hund's coupling, the double counting and the use of a U on anions were chosen here to suit measured gaps, masses and heat capacities, perhaps including this crystal's.", "The semiconductor called ReSi₂ lacks an eighth of that Si. This is Re₄Si₇, with those vacancies ordered."]}, "caution": "Some of these results are doubtful; see the notes after them.", "values": {"paramagnet's_state_by_DMFT_(insulator_semimetal_bad_metal_damped_metal_or_Fermi_liquid)": "semimetal", "paramagnet's_gap_by_DMFT_in_eV": 0, "magnetic_ions'_share_of_the_states_at_the_poorer_edge_of_the_gap_by_DMFT_taken_as_0_if_there_is_no_gap_or_a_wide_band_sets_it_in_%": 0, "mass_enhancement_by_DMFT": null, "electronic_heat_capacity_coefficient_γ_by_DMFT_per_formula_unit_in_mJ/(mol_K²)": null, "paramagnet's_largest_lasting_local_moment_along_one_axis_by_DMFT_in_μB": 0.1, "largest_instantaneous_local_moment_along_one_axis_by_DMFT_in_μB": 1.59}, "structure": {"cell": {"a": 23.149, "b": 3.141, "c": 8.287, "beta": 92.82}, "sites": [["Re", "2a", 0, 0, 0], ["Re", "2a", 0.1161, 0, 0.8585], ["Re", "2a", 0.2455, 0, 0.7395], ["Re", "2a", 0.3711, 0, 0.6078], ["Re", "2a", 0.4972, 0, 0.4774], ["Re", "2a", 0.6223, 0, 0.3676], ["Re", "2a", 0.7462, 0, 0.2566], ["Re", "2a", 0.8706, 0, 0.1137], ["Si", "2a", 0.0381, 0, 0.2838], ["Si", "2a", 0.0774, 0, 0.5743], ["Si", "2a", 0.1728, 0, 0.1298], ["Si", "2a", 0.2035, 0, 0.4497], ["Si", "2a", 0.3287, 0, 0.3127], ["Si", "2a", 0.3414, 0, 0.8926], ["Si", "2a", 0.4528, 0, 0.1852], ["Si", "2a", 0.5301, 0, 0.7793], ["Si", "2a", 0.5823, 0, 0.0718], ["Si", "2a", 0.6634, 0, 0.6761], ["Si", "2a", 0.7597, 0, 0.9702], ["Si", "2a", 0.7896, 0, 0.5454], ["Si", "2a", 0.9157, 0, 0.4161], ["Si", "2a", 0.9227, 0, 0.797]], "relaxed_in": "r²SCAN", "starting_structure": "a calculated one from the Materials Project"}, "notes_on_the_results": {"notes": ["DFT+DMFT of the paramagnet at 600 K, by w2dynamics and TRIQS on Quantum ESPRESSO's PBEsol bands without spin. The d shells have U from linear response and J at 70% of the free atom's: 3.6 and 0.53 eV for Re1; 3.7 and 0.53 eV for Re2; 3.6 and 0.53 eV for Re3; 3.6 and 0.53 eV for Re4; 3.6 and 0.53 eV for Re5; 3.8 and 0.53 eV for Re6; 3.6 and 0.53 eV for Re7; 3.6 and 0.53 eV for Re8. Spin–orbit coupling is left out, though in Re it can decide the state. The double counting is fixed at the bands' own d counts, which holds the shells near those, in place of the density's feedback.", "The paramagnet has no gap. Within a few kT of the Fermi level it has 0.04 states per eV per atom, against 0.06 in the bands. That is a semimetal, or a gap too narrow to survive at 600 K, so no mass is given. A gap under 0.2 eV counts as none here.", "Re1's d shell holds 6.66 electrons with its share of the bonds (6.62 in the bands), and that number fluctuates by ±1.12. Electrons in each orbital (x lies along a, and z at right angles to a and b): dyz 1.44; mixed 1.44; mixed 1.23; dxy 1.49; dx²−y² 1.05.", "Re1's moment is 1.57 μB at any instant, as a root mean square along one axis, and 0.00 μB of that lasts rather than being screened. Independent electrons with these occupations would have 1.47 μB at any instant. Its d states peak at about −2.7 and +1.8 eV from the Fermi level.", "Re2's d shell holds 6.61 electrons with its share of the bonds (6.57 in the bands), and that number fluctuates by ±1.10. Electrons in each orbital, lowest level first (x lies along a, and z at right angles to a and b): dyz 1.43; mixed 1.47; dxy 1.48; mixed 1.18; dx²−y² 1.05.", "Re2's moment is 1.58 μB at any instant, as a root mean square along one axis, and 0.02 μB of that lasts rather than being screened. Independent electrons with these occupations would have 1.47 μB at any instant. Its d states peak at about −2.9 and +1.8 eV from the Fermi level.", "Re3's d shell holds 6.61 electrons with its share of the bonds (6.57 in the bands), and that number fluctuates by ±1.11. Electrons in each orbital, lowest level first (x lies along a, and z at right angles to a and b): dyz 1.42; mixed 1.46; dxy 1.51; mixed 1.19; dx²−y² 1.04.", "Re3's moment is 1.57 μB at any instant, as a root mean square along one axis, and 0.04 μB of that lasts rather than being screened. Independent electrons with these occupations would have 1.47 μB at any instant. Its d states peak at about −2.8 and +1.6 eV from the Fermi level.", "Re4's d shell holds 6.61 electrons with its share of the bonds (6.58 in the bands), and that number fluctuates by ±1.11. Electrons in each orbital, lowest level first (x lies along a, and z at right angles to a and b): mixed 1.42; mixed 1.46; mixed 1.51; mixed 1.18; dx²−y² 1.05.", "Re4's moment is 1.57 μB at any instant, as a root mean square along one axis, and 0.06 μB of that lasts rather than being screened. Independent electrons with these occupations would have 1.47 μB at any instant. Its d states peak at about −2.8 and +1.7 eV from the Fermi level.", "Re5's d shell holds 6.61 electrons with its share of the bonds (6.57 in the bands), and that number fluctuates by ±1.11. Electrons in each orbital, lowest level first (x lies along a, and z at right angles to a and b): dxy 1.43; mixed 1.47; dyz 1.49; mixed 1.17; dx²−y² 1.05.", "Re5's moment is 1.58 μB at any instant, as a root mean square along one axis, and 0.00 μB of that lasts rather than being screened. Independent electrons with these occupations would have 1.47 μB at any instant. Its d states peak at about −2.8 and +1.8 eV from the Fermi level.", "Re6's d shell holds 6.56 electrons with its share of the bonds (6.52 in the bands), and that number fluctuates by ±1.10. Electrons in each orbital, lowest level first (x lies along a, and z at right angles to a and b): mixed 1.44; mixed 1.45; mixed 1.44; mixed 1.18; dx²−y² 1.05.", "Re6's moment is 1.59 μB at any instant, as a root mean square along one axis, and 0.00 μB of that lasts rather than being screened. Independent electrons with these occupations would have 1.48 μB at any instant. Its d states peak at about −2.9 and +1.7 eV from the Fermi level.", "Re7's d shell holds 6.65 electrons with its share of the bonds (6.61 in the bands), and that number fluctuates by ±1.12. Electrons in each orbital, lowest level first (x lies along a, and z at right angles to a and b): mixed 1.43; mixed 1.45; mixed 1.51; mixed 1.22; dx²−y² 1.04.", "Re7's moment is 1.57 μB at any instant, as a root mean square along one axis, and 0.00 μB of that lasts rather than being screened. Independent electrons with these occupations would have 1.47 μB at any instant. Its d states peak at about −2.8 and +1.8 eV from the Fermi level.", "Re8's d shell holds 6.53 electrons with its share of the bonds (6.50 in the bands), and that number fluctuates by ±1.11. Electrons in each orbital (x lies along a, and z at right angles to a and b): dyz 1.42; mixed 1.41; dxy 1.52; mixed 1.18; dx²−y² 1.00.", "Re8's moment is 1.58 μB at any instant, as a root mean square along one axis, and 0.00 μB of that lasts rather than being screened. Independent electrons with these occupations would have 1.48 μB at any instant. Its d states peak at about −2.8 and +1.6 eV from the Fermi level. Peaks that lie over 1 eV away are rough, and may merge. A broad band may give none, though it holds many states. A lasting moment is the square root of the spin's correlation over an imaginary time of ħ/2kT. In a Fermi liquid it shrinks on cooling, and under about 0.15 μB it can't be told from zero."], "on_the_method": {"caveats": ["The paramagnet has no gap. Within a few kT of the Fermi level it has 0.04 states per eV per atom, against 0.06 in the bands. That is a semimetal, or a gap too narrow to survive at 600 K, so no mass is given."]}}, "run_times": {"this_calculation": ["Quantum ESPRESSO, DFPT@PBEsol linear-response Hubbard U with its ground state (22 atoms, 8 perturbed atoms, coarse k- and q-meshes): 4.7 h on 16 vCPUs (Intel Xeon)."]}}